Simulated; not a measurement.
{"formula": "LiGdF4", "space_group": "I4_1/a", "property": "the elastic constants, and the bulk, shear and Young's moduli, in a hybrid", "method": {"name": "small strains in a hybrid, starting from the crystal as relaxed in PBE0", "program": "dft", "run_in": "PBE0", "as_run": ["The DFT code strained the relaxed crystal in PBE0. Its stresses aren't corrected for its coarse k-mesh, since r²SCAN may not hold this insulator's state."], "in_general": "The crystal is strained slightly along each independent direction, in the hybrid that relaxed it and its own magnetic order. Each cell's atoms are relaxed on a coarse k-mesh, and r²SCAN's change of stress on a fine one corrects for that, except in a magnetic or correlated insulator, or where a strain nearly closes r²SCAN's gap. The moduli are Hill's means at 0 K. The DFT code relaxes the crystal and each strained cell's atoms, and gives the stresses. Our own scripts combine them and fit the constants."}, "notes": ["The DFT code strained the relaxed crystal in PBE0. Its stresses aren't corrected for its coarse k-mesh, since r²SCAN may not hold this insulator's state."], "structure": {"origin_choice": 2, "cell": {"a": 5.229, "c": 10.995}, "sites": [["Li", "4a", 0, 0.25, 0.125], ["Gd", "4b", 0, 0.25, 0.625], ["F", "16f", 0.1606, 0.0299, 0.7948]], "relaxed_in": "PBE0", "starting_structure": "a calculated one, made by putting other elements into a structure from the Materials Project or the Crystallography Open Database and relaxing it with the learned potential PET-OMat"}, "values": {"bulk_modulus_in_GPa": 81, "shear_modulus_in_GPa": 33, "Young's_modulus_in_GPa": 88}, "notes_on_the_results": {"notes": ["Elastic constants in GPa (atoms relaxed under strains of about 1%, x along a and y in the plane of a and b): C₁₁ = 115, C₁₂ = 53.1, C₁₃ = 61.0, C₃₃ = 155, C₄₄ = 38.6, C₆₆ = 27.4, C₁₆ = 11.3.", "A polycrystal, by Hill's mean: bulk modulus 80.7 GPa, shear modulus 33.2 GPa, Young's modulus 87.6 GPa, Poisson's ratio 0.32."]}, "run_times": {"this_calculation": ["PBE0 relaxation in a fixed cell for the elastic constants, 5 runs (12 atoms, 3×3×3 k-mesh, spin-polarised): from 15 s (1 step) to 32 s (5 steps) on 16 vCPUs (AMD EPYC), summing to 1.9 min."]}}